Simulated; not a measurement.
{"material": "rock-salt MgO with 1 Be for Mg in 16 formula units, stress-free", "wanted": "its permittivity, soft modes and gap, as a capacitor's dielectric", "series": ["rock-salt MgO with n times 1 Be for Mg, in the lowest arrangement found, stress-free: the share changes", "rock-salt MgO with n times 1 Be for Mg, with its cations in a quasi-random order, stress-free: the share changes", "rock-salt MgO with 1 M for Mg in 16 formula units, stress-free: M changes", "rock-salt MO with 1 Be for M in 16 formula units, stress-free: M changes"], "method": "Plane-wave PAW DFT in VASP 6.6.1 (a patched build, r10), at 0 K and without spin, in a neutral periodic cell, Mg₁₅BeO₁₆. It has a cutoff of 600 eV, mostly the GW potentials, a correction for Pulay stress, and 16 k-points, moved a quarter of a step off Γ. The learned potential PET-MAD searched for distortions from 34 shaken starts, and PBEsol relaxed its lowest minimum. Each functional relaxed the atoms and the lattice itself, and went on downhill wherever a vibration at Γ was unstable, alone or with a strain, whose stiffness was taken from the learned potential. So only distortions with this cell's period were tried. Force constants are by central differences: along all 93 directions in PBEsol, and along the soft and polar ones (8 in r²SCAN+rVV10 and 4 in the LDA) in the others, with PBEsol's between the rest. Optical permittivities and Born charges are by perturbation theory, which VASP doesn't have for meta-GGAs. So each permittivity that is labelled r²SCAN+rVV10 has that functional's structure and forces, but PBEsol's optical part and Born charges on that structure. For fields of 1 MV/cm, the atoms are relaxed at fixed strain under the field's forces on their zero-field Born charges, with the symmetry that the field leaves. Gaps are on a finer mesh through Γ. A hybrid's is for the r²SCAN+rVV10 structure, as PBEsol's gap there plus the hybrid's change from it on a coarse mesh. The dielectric-dependent hybrid is PBE0 with its share of exact exchange set to 1 over PBEsol's mean optical permittivity there.", "definitions": "Permittivities are relative and at fixed strain, for one domain with classical ions at 0 K, and have no part from moving walls, hopping defects or carriers. a, b and c are the conventional axes of the ideal rock-salt structure, as this cell deforms them. Where it shears them, values along a, b and c are along the three perpendicular directions that lie nearest to them. A mean is a third of the trace. A numerical range is for every force constant being 0.1 eV/Å² stiffer or softer, and a permittivity is given as over a value where a direction that carries a dipole is too flat to resolve. The permittivity between two fields is the change in electric displacement over the change in field, each applied to the relaxed cell. An axis's soft mode is the lowest transverse vibration that gives at least a tenth of the ions' permittivity along it, or else the one that gives most. Where several give about a tenth, a slight change in the forces can change which that is. A negative frequency is an imaginary one. A polar distortion is one that allows a polarisation which the ions on their ideal sites wouldn't, and may be only a dopant's off-centring. Shifts are from the nearest ideal sites, less the anions' mean shift. Their polarisation has no part from the electrons, and includes that of the atoms that move around a dopant or vacancy, which isn't ferroelectricity. Space groups hold within 0.012 Å, and coordinations are Hoppe's effective ones. A cell's framework is the bonds of the cations on Mg's sites, up to 1.3 times each one's mean length. The cell counts as its phase while it keeps most of the ideal framework's bonds, gains few others, and keeps roughly its shape, so it may be tilted, distorted, or rebuilt around a dopant.", "known_errors": ["Against measurements, where the first method is judged by marks that were set beforehand. In these checks alone, a cell with any polar distortion counts as having a 1/ε of 0, since none of the measured crystals is ferroelectric.", "1/ε of rock-salt oxides at room temperature, in r²SCAN+rVV10, PBEsol and the LDA: 4 values are off by a mean 20%, 32% and 29%, or with signs −18%, −32% and −27% (mark 20%). That passes.", "1/ε between undoped oxides or their axes, in r²SCAN+rVV10, PBEsol and the LDA: 20 changes are off by 23%, 24% and 26% of their mean size (mark 50%); the sign is right in 20, 20 and 20 of 20 (mark 80%). That passes. Scored again afterwards, with each polar cell's own permittivity: 20 changes are off by 24%, 26% and 26% of their mean size; the sign is right in 20, 19 and 20 of 20.", "1/ε with doping or alloying, in rutile, perovskites and MgO, where Al in rutile has only a sign, in r²SCAN+rVV10, PBEsol and the LDA: 7 changes are off by 132%, 122% and 136% of their mean size (mark 50%); the sign is right in 8, 5 and 7 of 10 (mark 80%). That misses. Scored again afterwards, with each polar cell's own permittivity: 7 changes are off by 62%, 72% and 63% of their mean size; the sign is right in 8, 6 and 7 of 10.", "The permittivity in a field has no check against measurements for such oxides.", "Undoped oxides' soft modes at room temperature, in r²SCAN+rVV10, PBEsol and the LDA: 11 values are off by a mean 17%, 27% and 15%, or with signs −14%, −27% and −9% (mark 15%). That misses.", "Undoped oxides' lattice constants at room temperature, in r²SCAN+rVV10, PBEsol and the LDA: 12 values are off by a mean 0.2%, 0.3% and 1.2%, or with signs −0.2%, −0.3% and −1.2% (mark 0.5%). That passes.", "Undoped oxides' optical permittivity, which for the first method is PBEsol's on its structure, in r²SCAN+rVV10, PBEsol and the LDA: 7 values are off by a mean 15%, 16% and 15%, or with signs 15%, 16% and 15% (mark 10%). That misses.", "Undoped oxides' gaps, mostly optical ones, in HSE06, the dielectric-dependent hybrid, r²SCAN+rVV10, PBEsol and the LDA: 18 values are off by a mean 8%, 6%, 29%, 42% and 40%, or with signs −2.6%, 3.0%, −29%, −42% and −40% (mark 10%); 11 changes are off by 38%, 20%, 38%, 48% and 43% of their mean size (mark 50%); the sign is right in 10, 11, 10, 9 and 10 of 11 (mark 80%). That passes.", "Measured films of about Mg₁₃Be₃O₁₆ have a permittivity of 18 (Lee and others), nearly twice MgO's, which this method misses: r²SCAN+rVV10 gives about 9.6, against MgO's 9.5.", "A finer k-mesh moved a soft mode's force constant by up to 0.1 eV/Å² in rutile, anatase and SrTiO₃, which is about 3% of a permittivity of 100, and 30% of one of 1,000. Equivalent axes can differ by as much. Four cases were repeated whole on finer meshes, which moved their gaps by under 1%.", "In the first 63 repeats in Quantum ESPRESSO, with other potentials, PBEsol's 1/ε differed by a median 3%. Soft crystals differed more: KTaO₃'s permittivity was about 330 here and 2,500 there, and BaO's 109 and 75.", "A doped cell is one arrangement, and not an average over them. So the arrangement, and the cell's shape, can decide the sign of a change, and of a trend with the share.", "The learned potential slightly favours polar forms. Of the first 135 cells that were searched again from another seed, two ended lower, by 1 and 4 meV per formula unit. "], "static_permittivity_along_a_b_c": {"r²SCAN+rVV10": [9.8, 9.8, 9.8], "PBEsol": [10.5, 10.5, 10.5], "LDA": [9.96, 9.96, 9.96]}, "mean_static_permittivity": {"r²SCAN+rVV10": 9.8, "PBEsol": 10.5, "LDA": 9.96}, "principal_static_permittivities": {"r²SCAN+rVV10": [9.6, 9.6, 10.2], "PBEsol": [10.2, 10.2, 11.0], "LDA": [9.69, 9.69, 10.5]}, "optical_permittivity_along_a_b_c": {"PBEsol on the r²SCAN+rVV10 structure": [3.18, 3.18, 3.18], "PBEsol": [3.2, 3.2, 3.2], "LDA": [3.13, 3.13, 3.13]}, "along c (the most polarisable axis in PBEsol)": {"static_permittivity's_numerical_range": {"r²SCAN+rVV10": [9.74, 9.87], "PBEsol": [10.4, 10.6], "LDA": [9.89, 10.0]}, "permittivity_between_fields_of_±1_MV_per_cm": {"r²SCAN+rVV10": 9.8, "PBEsol": 10.5, "LDA": 9.95}, "polarisation_gained_in_each_field_uC_per_cm2": {"r²SCAN+rVV10": [0.78, 0.78], "PBEsol": [0.84, 0.84], "LDA": [0.79, 0.8]}, "energy_stored_in_each_field_J_per_cm3": {"r²SCAN+rVV10": [0.39, 0.39], "PBEsol": [0.42, 0.42], "LDA": [0.4, 0.4]}}, "soft_mode_along_a_b_c_per_cm": {"r²SCAN+rVV10": [414, 414, 414], "PBEsol": [374, 374, 374], "LDA": [392, 392, 392]}, "its_share_of_the_ions'_permittivity": {"r²SCAN+rVV10": [0.26, 0.26, 0.26], "PBEsol": [0.13, 0.13, 0.13], "LDA": [0.12, 0.12, 0.12]}, "the_cell's_lowest_and_highest_optical_vibration_per_cm": {"PBEsol": [193, 686]}, "gap_eV": {"r²SCAN+rVV10": 5.59, "PBEsol": 4.53, "LDA": 4.93, "HSE06": 6.52, "dielectric-dependent hybrid": 7.93}, "dielectric-dependent_hybrid's_share_of_exact_exchange": 0.315, "space_group": {"r²SCAN+rVV10": "R3m, with a polar distortion", "PBEsol": "R3m, with a polar distortion", "LDA": "R3m, with a polar distortion"}, "a_b_c_A": {"r²SCAN+rVV10": [4.175, 4.175, 4.175], "PBEsol": [4.197, 4.197, 4.197], "LDA": [4.146, 4.146, 4.146]}, "angles_deg": {"r²SCAN+rVV10": [90.2, 89.8, 90.2], "PBEsol": [90.2, 89.8, 90.2], "LDA": [90.2, 89.8, 90.2]}, "volume_per_formula_unit_A3": {"r²SCAN+rVV10": 18.19, "PBEsol": 18.48, "LDA": 17.82}, "mean_polar_shift_of_Mg_along_a_b_c_A": {"r²SCAN+rVV10": [0.017, -0.017, 0.017], "PBEsol": [0.017, -0.017, 0.017], "LDA": [0.016, -0.016, 0.016]}, "polarisation_of_the_ions'_shifts_by_formal_charges_uC_per_cm2": {"r²SCAN+rVV10": 11.3, "PBEsol": 11.0, "LDA": 10.5}, "what_explains_them_in_r²SCAN+rVV10": {"by_element": {"Mg": {"mean_bond_A": 2.087, "shortest_bond_A": 2.029, "coordination": 5.9, "largest_shift_A": 0.09, "mean_PBEsol_born_charge_along_a_b_c_e": [1.96, 1.96, 1.96]}, "Be": {"mean_bond_A": 1.671, "shortest_bond_A": 1.67, "coordination": 3.0, "largest_shift_A": 0.58, "mean_PBEsol_born_charge_along_a_b_c_e": [2.04, 2.04, 2.04]}, "O": {"largest_shift_A": 0.15, "mean_PBEsol_born_charge_along_a_b_c_e": [-1.97, -1.97, -1.97]}}, "framework's_bonds": {"ideal": 96, "lost": 3, "new": 0}, "valence_edge": {"over_the_mean_potential_at_the_oxygen_cores_eV": 121.44, "elements'_shares": {"O": 0.98}}, "conduction_edge": {"over_the_mean_potential_at_the_oxygen_cores_eV": 127.04, "elements'_shares": {"O": 0.5, "Mg": 0.43, "Be": 0.07}}}, "changes": {"from": "rock-salt MgO, stress-free", "1000 over the mean static permittivity": {"r²SCAN+rVV10": -3.7, "PBEsol": -3.6, "LDA": -5.9, "methods_agree_on_the_sign": "yes"}, "the permittivity between fields of ±1 MV/cm along the most polarisable axis": {"r²SCAN+rVV10": 0.33, "PBEsol": 0.4, "LDA": 0.55, "methods_agree_on_the_sign": "yes"}, "the gap, in eV": {"r²SCAN+rVV10": -0.16, "PBEsol": -0.12, "LDA": -0.11, "HSE06": -0.14, "dielectric-dependent hybrid": -0.18, "methods_agree_on_the_sign": "yes"}}, "r²SCAN+rVV10_structure": {"cell_A": [[4.175, 4.159, 4.175], [4.159, 4.175, -4.175], [-4.19, 4.19, -4.19]], "fractional_positions": {"Mg": "0.2500 0.9948 0.7473; 0.0054 0.2500 0.2456; 0.0060 0.9989 0.0080; 0.9989 0.7451 0.7569; 0.9948 0.5052 0.4920; 0.5052 0.2500 0.7473; 0.2500 0.4946 0.2456; 0.2500 0.7489 0.5016; 0.4946 0.0054 0.4901; 0.7451 0.0060 0.2520; 0.7511 0.2500 0.5016; 0.7549 0.5011 0.7569; 0.4940 0.7549 0.2520; 0.5011 0.4940 0.0080; 0.7489 0.7511 0.0005", "Be": "0.2500 0.2500 0.9242", "O": "0.0018 0.9966 0.5060; 0.0210 0.2500 0.7649; 0.9918 0.5082 0.0004; 0.4790 0.0210 0.9939; 0.2500 0.9918 0.2586; 0.5034 0.4982 0.5060; 0.9966 0.7517 0.2526; 0.2500 0.4790 0.7649; 0.2500 0.2500 0.5006; 0.5082 0.2500 0.2586; 0.7517 0.0018 0.7543; 0.4982 0.7483 0.7543; 0.2500 0.7496 0.0011; 0.7483 0.5034 0.2526; 0.7504 0.2500 0.0011; 0.7496 0.7504 0.5007"}}, "run_times": ["a search with the learned potential PET-MAD, 4 runs (8 to 32 atoms): 26 to 72 s each on 16 vCPUs (AMD EPYC, Intel Xeon).", "PBEsol relaxation in VASP, 4 runs (32 atoms): 27 to 150 s each on 32 vCPUs (AMD EPYC, Intel Xeon).", "PBEsol forces on displaced atoms in VASP, 3 runs (32 atoms): 311 to 604 s each on 32 vCPUs (AMD EPYC).", "r²SCAN+rVV10 relaxation in VASP, 2 runs (32 atoms): 242 to 354 s each on 32 vCPUs (AMD EPYC, Intel Xeon).", "PBEsol permittivity and Born charges by perturbation theory in VASP, 2 runs (32 atoms): 308 to 313 s each on 32 vCPUs (AMD EPYC).", "r²SCAN+rVV10 forces on displaced atoms in VASP, 4 runs (32 atoms): 332 to 506 s each on 32 vCPUs (AMD EPYC).", "r²SCAN+rVV10 relaxation under constant forces in VASP, 2 runs (32 atoms): 425 to 578 s each on 32 vCPUs (AMD EPYC).", "r²SCAN+rVV10 levels on a fine mesh in VASP (32 atoms): 130 s on 32 vCPUs (AMD EPYC).", "PBEsol relaxation under constant forces in VASP, 2 runs (32 atoms): 83 to 100 s each on 32 vCPUs (AMD EPYC).", "PBEsol levels on a fine mesh in VASP, 3 runs (32 atoms): 97 to 110 s each on 32 vCPUs (AMD EPYC, Intel Xeon).", "LDA relaxation in VASP, 2 runs (32 atoms): 99 to 120 s each on 32 vCPUs (Intel Xeon).", "LDA forces on displaced atoms in VASP (32 atoms): 153 s on 32 vCPUs (Intel Xeon).", "LDA permittivity and Born charges by perturbation theory in VASP (32 atoms): 283 s on 32 vCPUs (AMD EPYC).", "LDA relaxation under constant forces in VASP, 2 runs (32 atoms): 93 to 99 s each on 32 vCPUs (AMD EPYC).", "LDA levels on a fine mesh in VASP (32 atoms): 112 s on 32 vCPUs (AMD EPYC).", "HSE06 single point in VASP, 4 runs (8 to 32 atoms): 30 to 1,023 s each on 32 vCPUs (AMD EPYC).", "dielectric-dependent hybrid single point in VASP (32 atoms): 516 s on 32 vCPUs (AMD EPYC).", "PBEsol relaxation in VASP, 4 runs (8 to 16 atoms): 9 to 29 s each on 16 vCPUs (AMD EPYC, Intel Xeon).", "PBEsol forces on displaced atoms in VASP (16 atoms): 86 s on 16 vCPUs (AMD EPYC).", "r²SCAN+rVV10 relaxation in VASP, 2 runs (8 to 16 atoms): 57 to 439 s each on 16 vCPUs (AMD EPYC, Intel Xeon).", "PBEsol permittivity and Born charges by perturbation theory in VASP (16 atoms): 111 s on 16 vCPUs (Intel Xeon).", "r²SCAN+rVV10 forces on displaced atoms in VASP (16 atoms): 383 s on 16 vCPUs (AMD EPYC).", "LDA relaxation in VASP, 2 runs (8 to 16 atoms): 5 to 36 s each on 16 vCPUs (Intel Xeon).", "LDA forces on displaced atoms in VASP (16 atoms): 42 s on 16 vCPUs (AMD EPYC).", "PBEsol levels on a fine mesh in VASP, 2 runs (8 to 16 atoms): 25 to 38 s each on 16 vCPUs (AMD EPYC, Intel Xeon)."]}